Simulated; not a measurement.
{"formula": "BiSF", "space_group": "P3m1", "property": "effective masses", "method": {"name": "r²SCAN+rVV10 without spin–orbit coupling or phonons, as the bare bands' conductivity masses, averaged over each edge's carriers at 300 K", "program": "The DFT code and BoltzTraP2 26.3.1", "known_error": "Without spin–orbit coupling, masses in compounds of Tl, Pb, Bi, Po or At can be far off, and in our tests on two lead chalcogenides were about four times the measured ones or more."}, "notes": ["A carrier's mass is the harmonic mean over directions.", "The distance to the next band is the least at one k-point, among the states within 0.1 eV of the edge.", "Spin–orbit coupling on its heavy atoms can change the masses markedly.", "Coordinates of k are in the reciprocal axes of the conventional cell.", "The remaining notes are on the crystal's structure and ground state.", "Without spin–orbit coupling, the gap in r²SCAN+rVV10 of a compound of Pb, Bi or Po can be far wider than the real one, as it is in PbTe and Bi₂Te₃.", "With spin–orbit coupling a gap in r²SCAN+rVV10 is usually too narrow, so it needn't be nearer the real one than the gap without."], "caution": "The crystal's structure or ground state is in some doubt; see the notes after the results.", "values": {"electron_mass_mₑ": 0.43, "electron_masses_by_direction_mₑ": {"in the ab plane": 0.44, "along c": 0.42}, "electron_density_of_states_mass_mₑ": 0.43, "effective_density_of_conduction_states_at_300_K_per_cm3": 7e+18, "conduction_bottom_at": "A", "distance_to_the_next_conduction_band_eV": 2.17, "hole_mass_mₑ": 0.99, "hole_masses_by_direction_mₑ": {"in the ab plane": 0.92, "along c": 1.2}, "hole_density_of_states_mass_mₑ": 2.7, "effective_density_of_valence_states_at_300_K_per_cm3": 1.1e+20, "valence_top_at": "near k = (0, 0.07, 0.5)", "distance_to_the_next_valence_band_eV": 0.8}, "structure": {"cell": {"a": 4.012, "c": 4.305}, "sites": [["Bi", "1a", 0, 0, 0], ["S", "1b", "1/3", "2/3", 0.3455], ["F", "1c", "2/3", "1/3", 0.8399]], "relaxed_in": "r²SCAN+rVV10", "starting_structure": "a calculated one from the Alexandria database"}, "ground_state": {"method": "r²SCAN+rVV10", "program": "dft", "energy_above_hull_meV_per_atom": 73, "magnetic_order": "none"}, "notes_on_the_results": {"notes": ["The remaining notes are on the crystal's structure and ground state.", "The crystal's relaxation moved far from the starting structure."]}, "run_times": {"this_property": ["r²SCAN+rVV10 single point with band energies, 6 runs (3 atoms, 144 k-points): from 4 s (bands at 1 k-point) to 15 s (bands at 179 k-points) on 4 vCPUs, summing to 56 s.", "BoltzTraP2, band interpolation and Boltzmann transport (3 atoms, 2 bands, 507 irreducible k-points): 10 s on 4 vCPUs (AMD EPYC).", "Together these used 4.4 vCPU-minutes."]}}